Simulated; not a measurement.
{"formula": "C7H3NO4Pb", "space_group": "P2_1/c", "property": "surface energy and band edges", "of": {"face": "(0 1 1)", "termination": "H (out of C2O2H3), with H (out of ONH) at 0.25 Å, C at 0.70 Å, half a plane of C at 0.83 Å, PbO at 1.30 Å, ON (out of ONH) at 1.43 Å, Pb at 1.55 Å, C2O2H2 (out of C2O2H3) at 1.76 Å and OH at 1.99 Å beneath it as cut"}, "method": {"name": "r²SCAN+rVV10 on a slab, with HSE06 for the band edges that are marked so", "program": "dft", "known_error": "In our tests on ten faces, ionisation energies were on average 0.4 eV off in HSE06 and 0.8 in r²SCAN, and up to 1.1 and 1.7 too low (MgO), and seven faces' affinities 0.3 and 0.4 eV off on average, and up to 0.9 and 1.2; the surface energy is untested."}, "notes": ["The band edges are the crystal's own, and leave out the face's states in the gap.", "Layers, chains or molecules can stay where the learned potential left them, with forces under the limit, so the outer atoms' moves are unsure.", "The cut isn't flat, but goes round some atoms.", "The cut breaks 3.5 Pb–O (2.39 to 2.71 Å) bonds per nm², besides 3.5 Pb–O (2.79 to 2.87 Å) contacts, for the two new faces together.", "The slab is bare and stoichiometric. A learned potential (PET-OMat) chose its cut and starting positions, from which r²SCAN+rVV10 relaxed it, with its middle held. A reconstruction may have been missed.", "The remaining notes are on the crystal's structure and ground state.", "The gap in r²SCAN+rVV10 is typically 20 to 30% too narrow, by our tests."], "structure": {"cell": {"a": 11.535, "b": 4.436, "c": 14.106, "beta": 89.76}, "sites": [["Pb", "4e", 0.1066, 0.0257, 0.3588], ["C", "4e", 0.1123, 0.1556, 0.1237], ["C", "4e", 0.2223, 0.5241, 0.6326], ["C", "4e", 0.2716, 0.0666, 0.9603], ["C", "4e", 0.2986, 0.5583, 0.5565], ["C", "4e", 0.3398, 0.6975, 0.2312], ["C", "4e", 0.4002, 0.7204, 0.571], ["C", "4e", 0.4213, 0.6563, 0.1595], ["O", "4e", 0.0349, 0.1086, 0.1869], ["O", "4e", 0.1015, 0.1579, 0.5582], ["O", "4e", 0.1923, 0.5665, 0.4136], ["O", "4e", 0.3254, 0.21, 0.4303], ["N", "4e", 0.2426, 0.6451, 0.718], ["H", "4e", 0.3518, 0.6008, 0.301], ["H", "4e", 0.462, 0.7479, 0.014], ["H", "4e", 0.5002, 0.5316, 0.1727]], "relaxed_in": "r²SCAN+rVV10", "starting_structure": "a measured one from the Crystallography Open Database", "slab": {"atoms": 320, "thickness_A": 21.2, "surface_cell": {"a": 11.53, "b": 14.79, "gamma": 89.8}}}, "values": {"surface_energy_J_per_m2": 0.29, "ionisation_energy_eV": 6.17, "electron_affinity_eV": 3.08, "ionisation_energy_hse06_eV": 6.75, "electron_affinity_hse06_eV": 2.66, "gap_at_face_eV": 2.8, "filled_surface_states_above_valence_top_eV": 0.29, "tensile_surface_stress_averaged_over_directions_N_per_m": 0.1, "outer_atoms_move_out_from_slab_middle_A": {"H": -0.35}}, "ground_state": {"method": "r²SCAN+rVV10", "program": "dft", "energy_above_hull_meV_per_atom": 205, "magnetic_order": "none"}, "notes_on_the_results": {"notes": ["The values leave out spin–orbit coupling, which takes the crystal's gap from 3.09 to 3.07 eV, and can move both band edges."]}, "run_times": {"this_property": ["The learned potential PET-OMat, first guess at the structure, which DFT may not use (64 atoms): 20 s on 4 vCPUs (Intel Xeon).", "The learned potential PET-OMat, screening and relaxations of candidate slabs, 5 runs: from 9 s (at most 128 atoms) to 15 min (at most 200 atoms, 6 faces) on 16 vCPUs (AMD EPYC), summing to 41 min.", "r²SCAN+rVV10 relaxation in a fixed cell, 6 runs (cell with vacuum): from 85 s (128 atoms, 4 k-points, 11 steps) to 2.9 min (320 atoms, 4 k-points, 8 steps) on 16 vCPUs, summing to 12 min.", "r²SCAN+rVV10 single point, 12 runs: from 13 s (64 atoms, 30 k-points) to 3.1 min (192 atoms, 4 k-points, cell with vacuum) on 16 vCPUs, summing to 11 min.", "r²SCAN+rVV10 single point with band energies, 5 runs: from 5 s (64 atoms, 10 k-points, bands at 1 k-point) to 6.8 min (192 atoms, 10 k-points, bands at 21 k-points, cell with vacuum) on 16 vCPUs, summing to 15 min.", "HSE06 single point with band energies (64 atoms, 10 k-points, bands at 2 k-points): 27 s on 32 vCPUs (Intel Xeon).", "HSE06 single point, 3 runs (cell with vacuum): from 70 s (128 atoms, 3 k-points) to 2.9 min (192 atoms, 2 k-points) on 16 vCPUs (AMD EPYC), summing to 6.0 min.", "Together these used 23 vCPU-hours.", "These runs were for 3 cuts of its faces together."]}}